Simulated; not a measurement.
{"formula": "Sm3(BO3)S3", "space_group": "P-1", "property": "effective masses", "method": {"name": "r²SCAN without spin–orbit coupling or phonons, as the bare bands' conductivity masses, averaged over each edge's carriers at 300 K", "program": "Our DFT code and BoltzTraP2 26.3.1", "known_error": "We have no test with 4f electrons in the core, and in our tests against HSE06 with spin–orbit coupling, r²SCAN's mean masses were 8% off for the electrons of 12 semiconductors and 13% off for the holes of nine, which were mostly too light."}, "notes": ["A carrier's mass is the harmonic mean over directions.", "The distance to the next band is the least at one k-point, among the states within 0.1 eV of the edge.", "Real 4f levels, which are left out, can lie within the gap, and then take the place of a band edge.", "Coordinates of k are in the reciprocal axes of the conventional cell.", "The remaining notes are on the crystal's structure and ground state.", "Sm is calculated as trivalent, with its 4f electrons held in the core, so their moment and levels are left out. Its PAW file is pslibrary's, regenerated with an added f projector that was set by agreement with VASP.", "Sm's empty 4f level may really lie below the conduction band, and narrow the gap.", "The gap in r²SCAN is typically 20 to 30% too narrow, by our tests."], "structure": {"cell": {"a": 4.03, "b": 7.663, "c": 11.272, "alpha": 91.27, "beta": 91.21, "gamma": 90.53}, "sites": [["Sm", "2i", 0.2258, 0.2408, 0.0051], ["Sm", "2i", 0.2302, 0.6302, 0.677], ["Sm", "2i", 0.2636, 0.1397, 0.6481], ["B", "2i", 0.3912, 0.5587, 0.1483], ["O", "2i", 0.2657, 0.6261, 0.0451], ["O", "2i", 0.2787, 0.4017, 0.1892], ["O", "2i", 0.324, 0.365, 0.8027], ["S", "2i", 0.2372, 0.6261, 0.4172], ["S", "2i", 0.2524, 0.9402, 0.8606], ["S", "2i", 0.2535, 0.1159, 0.3949]], "relaxed_in": "r²SCAN", "starting_structure": "a calculated one from the Materials Project"}, "values": {"electron_mass_mₑ": 0.62, "electron_masses_by_direction_mₑ": {"at 11° from b": 0.4, "at 11° from the normal to the bc plane": 0.44, "along c": 14}, "electron_density_of_states_mass_mₑ": 1.0, "effective_density_of_conduction_states_at_300_K_per_cm3": 2.5e+19, "conduction_bottom_at": "zone-boundary point k = (0, 0, 0.5)", "distance_to_the_next_conduction_band_eV": 0.46, "hole_mass_mₑ": 1.1, "hole_masses_by_direction_mₑ": {"at 20° from [101]": 0.69, "at 31° from [10−1]": 1.2, "at 4° from b": 2.0}, "hole_density_of_states_mass_mₑ": 1.0, "effective_density_of_valence_states_at_300_K_per_cm3": 2.6e+19, "valence_top_at": "Γ", "distance_to_the_next_valence_band_eV": 0.16}, "ground_state": {"method": "r²SCAN", "program": "our DFT code", "energy_above_hull_meV_per_atom": 0, "magnetic_order_without_4f_moments": "none"}, "run_times": {"this_property": ["Our DFT code, r²SCAN single point with band energies, 5 runs (20 atoms, 24 k-points): from 12 s (bands at 76 k-points) to 59 s (bands at 280 k-points) on 16 vCPUs (AMD EPYC), summing to 2.8 min.", "BoltzTraP2, band interpolation and Boltzmann transport (20 atoms, 4 bands, 587 irreducible k-points): 5 s on 4 vCPUs (AMD EPYC).", "Together these used 45 vCPU-minutes."]}}